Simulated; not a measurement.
{"title": "Infrared bands of the groups that end fluorinated wurtzite ZnO(10-10), with 11.9 F per nm²", "sort": "a face's ending", "surface": "fluorinated wurtzite ZnO(10-10), with 11.9 F per nm²", "series": [{"series": "faces that are ended with F", "what_changes": "the surface", "here": "fluorinated wurtzite ZnO(10-10), with 11.9 F per nm²"}], "method": {"structures": "The slab was cut from the bulk crystal, with 4 bilayers, of which the lowest 2 are held. Some of the top layer's O were each exchanged for two F, at places that were sought with the learned potential PET-MAD and ranked in r²SCAN+rVV10. That layer is an oxyfluoride, with about a quarter of the F below the surface. Its back has the same ending, which is held too. r²SCAN+rVV10 in our DFT code relaxed the slab. The periodic cell is 12.90 by 10.39 Å at 90°, with about 10 Å of vacuum along z. For this record each method relaxed all but the 72 held atoms again, in that same cell, by our quasi-Newton optimiser on VASP's forces, to 0.015 eV/Å unless a doubt says otherwise.", "dft": "Plane-wave PAW DFT in VASP 6.6.1, with a cutoff of 520 eV, the Γ point alone, Gaussian smearing of 0.01 eV, a dipole correction, and no spin unless a note says so. A value is r²SCAN+rVV10's unless it names another method.", "vibrations": "Each method's force constants are from central differences of its forces, at ±0.03 Å, or ±0.015 Å for an H on C, N, O, F or another H. Only the atoms whose positions are listed move: the top's ending groups, and usually the atoms that hold them. The others are held in place, and atoms that a translation of the slab relates share their constants.", "bands": "A band gathers nearby modes with one assignment, and gives their summed intensity and their mean wavenumber, weighted by the intensities of r²SCAN+rVV10's modes. Another method's modes, and those with every moving H replaced by D, are matched by overlap, and left out where that is poor. Modes under 300 cm⁻¹ aren't given, nor the slab's own, nor most that are dark because like groups move out of phase. A band's coupling is the kinetic energy that the held neighbours would have as free masses, as a share of its own. It's stated from 4%, where the band is less sure, and the band is left out from 8%, or from 30% for a ligand's own motion. Some that are given still lie among the slab's own phonons, and would mix with them.", "assignments": "Our code makes the assignments, by each bond's share of the potential energy and the bends' kinetic energies. Shares are rough for bends, and for bonds in a ring or a bridge, so a name with a share under half is unsure too. “On” lists a group's bonded neighbours, and a dash says nothing of a bond's order. Symmetric and antisymmetric compare a bridge's bonds to like atoms, and otherwise the like bonds of the atom that is named first. A skeletal bend changes the directions of the named atom's bonds to heavy atoms. Its share is scaled down above 1100 cm⁻¹, where such motion is mostly recoil. A force constant is the Cartesian one between the bond's two atoms, along the bond, and not a valence one.", "intensities": "An intensity is the usual double-harmonic one, per mole of cells, for only the named directions of the field. The normal one is from the slope of the whole cell's dipole, so it includes the slab's screening, and is that for a field in the vacuum. The in-plane one sums both directions, from PBEsol's Born charges by perturbation theory, with no dipole correction. These are rough on so few k-points, and what their sum misses zero by is taken off the slab's own heavy atoms."}, "known_errors": ["Against 27 measured bands of groups on oxides and nitrides, mostly as powders or films, r²SCAN+rVV10's wavenumbers (with anharmonicity for stretches of H, and otherwise harmonic) are a median 1.5% off, or 27 cm⁻¹, with 11 too high. 25 are within 6%, and the worst is 9% off. Of 24 differences of 20 cm⁻¹ or more between like bands, 19 have the right sign, and their median error is 60%. 2 more measured bands couldn't be matched with a calculated one. 1 hadn't finished, and couldn't turn the verdict. That missed our marks, which were a median of 2.5%, nine in ten within 6%, four signs in five, and differences to 50%.", "Intensities weren't checked on surfaces. In 21 measured bands of 8 small gases, r²SCAN+rVV10's are a median 18% off, and lie between 0.7 and 1.6 times the measured ones, which are themselves unsure by 10 to 20%.", "On 10 structures, letting one more shell of atoms move moved the bands above 1200 cm⁻¹ by a median of under 0.1% (at most 0.9%), and moved or split the lower ones by a median 0.7% (at most 7.4%). The former's intensities of over 10 km/mol changed by a median of under 1% (at most 87%).", "On 10 structures, a cutoff of 800 eV with finer grids (or on a metal a finer k-mesh and semicore shells) moved the bands above 1200 cm⁻¹ by a median 0.4% (at most 0.9%), and moved or split the lower ones by a median 0.2% (at most 2.1%). The former's intensities of over 10 km/mol changed by a median 3% (at most 25%).", "Wavenumbers are unscaled, and are for this one structure at rest, with its periodic images moving in phase. Overtones, Fermi resonances, line widths, temperature, other conformers and sites, and coupling to groups that are held are all left out."], "on_this_surface": {"moving_atoms": "Zn₂₄O₄F₁₆", "modes_given": "31 of 132", "bands": [{"assignment": "antisymmetric Zn–O stretch of O on four Zn", "at": "O117 O118 O119 O120", "modes": 8, "harmonic_per_cm": {"r²SCAN+rVV10": 519, "rev-vdW-DF2": 498, "PBEsol": 504}, "range_per_cm": [515, 559], "by_field_per_cm": {"normal": 558, "in_plane": 516}, "normal_intensity_km_per_mol": {"r²SCAN+rVV10": 100, "rev-vdW-DF2": 81, "PBEsol": 70}, "in_plane_intensity_km_per_mol": {"PBEsol": 1200}, "bond_Å": {"r²SCAN+rVV10": 1.965, "rev-vdW-DF2": 1.978, "PBEsol": 1.965}, "force_constant_eV_per_Å2": 6.3}, {"assignment": "symmetric Zn–F stretch of F on two Zn", "at": "F141 F142 F143 F144", "share_percent": 72, "modes": 4, "harmonic_per_cm": {"r²SCAN+rVV10": 439, "rev-vdW-DF2": 423, "PBEsol": 428}, "range_per_cm": [407, 439], "normal_intensity_km_per_mol": {"r²SCAN+rVV10": 190, "rev-vdW-DF2": 150, "PBEsol": 150}, "in_plane_intensity_km_per_mol": {"PBEsol": 96}, "bond_Å": {"r²SCAN+rVV10": 1.94, "rev-vdW-DF2": 1.955, "PBEsol": 1.943}, "force_constant_eV_per_Å2": 7.4}, {"assignment": "antisymmetric Zn–F stretch of F on two Zn", "at": "F137 F138 F139 F140 F141 F142 F143 F144", "share_percent": 60, "mixed_with": "antisymmetric Zn–O stretch of O on four Zn (12%); antisymmetric Zn–F stretch of F on three Zn (11%)", "modes": 9, "harmonic_per_cm": {"r²SCAN+rVV10": 418, "rev-vdW-DF2": 397, "PBEsol": 402}, "range_per_cm": [400, 489], "normal_intensity_km_per_mol": {"r²SCAN+rVV10": 4.7, "rev-vdW-DF2": 14, "PBEsol": 12}, "in_plane_intensity_km_per_mol": {"PBEsol": 2000}, "bond_Å": {"r²SCAN+rVV10": 1.935, "rev-vdW-DF2": 1.945, "PBEsol": 1.936}, "force_constant_eV_per_Å2": 7.1}, {"assignment": "antisymmetric Zn–F stretch of F on three Zn", "at": "F105 F106 F107 F108 F121 F122 F123 F124", "share_percent": 45, "mixed_with": "skeletal bend at Zn on four F and O (10%); skeletal bend at Zn on two F and two O (9%)", "coupling_percent": 5, "modes": 10, "harmonic_per_cm": {"r²SCAN+rVV10": 374, "rev-vdW-DF2": 355, "PBEsol": 359}, "range_per_cm": [318, 418], "by_field_per_cm": {"normal": 321, "in_plane": 374}, "normal_intensity_km_per_mol": {"r²SCAN+rVV10": 15, "rev-vdW-DF2": 12, "PBEsol": 13}, "in_plane_intensity_km_per_mol": {"PBEsol": 1100}, "bond_Å": {"r²SCAN+rVV10": 2.014, "rev-vdW-DF2": 2.031, "PBEsol": 2.019}, "force_constant_eV_per_Å2": 4.1}], "strongest_left_out_for_their_coupling": ["symmetric Zn–F stretch of F on two Zn", "antisymmetric Zn–O stretch of O on four Zn"], "agreement": "rev-vdW-DF2's wavenumbers lie a mean 4.4% below r²SCAN+rVV10's, and it agrees on the order of 6 of 6 pairs of bands 20 to 200 cm⁻¹ apart. PBEsol's wavenumbers lie a mean 3.3% below r²SCAN+rVV10's, and it agrees on the order of 6 of 6 pairs of bands 20 to 200 cm⁻¹ apart.", "positions_Å": "Zn89 9.67 7.81 12.81; Zn90 16.12 7.81 12.81; Zn91 22.57 2.62 12.81; Zn92 16.12 2.62 12.81; Zn101 12.92 2.58 13.19; Zn102 6.47 7.78 13.19; Zn103 19.37 2.58 13.19; Zn104 12.92 7.78 13.19; F105 9.41 6.95 14.60; F106 22.31 1.76 14.60; F107 15.86 6.95 14.60; F108 15.86 1.76 14.60; Zn109 16.30 -0.20 14.87; Zn110 9.85 5.00 14.87; Zn111 22.75 -0.20 14.87; Zn112 16.30 5.00 14.87; Zn113 12.80 0.04 14.96; Zn114 19.25 0.04 14.96; Zn115 6.35 5.23 14.96; Zn116 12.80 5.23 14.96; O117 12.96 1.96 15.03; O118 6.51 7.15 15.04; O119 19.41 1.96 15.04; O120 12.96 7.15 15.04; F121 14.56 -0.77 15.65; F122 14.56 4.43 15.65; F123 8.11 4.43 15.65; F124 21.01 -0.77 15.65; Zn129 8.06 7.63 16.24; Zn130 20.96 2.43 16.24; Zn131 14.51 7.63 16.24; Zn132 14.51 2.43 16.24; Zn133 11.58 2.70 16.43; Zn134 5.13 7.89 16.43; Zn135 18.03 2.70 16.43; Zn136 11.58 7.89 16.43; F137 9.79 7.40 17.04; F138 22.70 2.20 17.04; F139 16.24 7.40 17.04; F140 16.24 2.20 17.04; F141 19.58 2.53 17.59; F142 6.68 7.72 17.59; F143 13.13 7.72 17.59; F144 13.13 2.53 17.59"}, "run_times": ["r²SCAN+rVV10 relaxation in VASP, after a rough warm-up in PBEsol (144 atoms): 3,700 s on 32 vCPUs (AMD EPYC).", "r²SCAN+rVV10 force constants and dipole derivatives by finite differences in VASP, after a rough warm-up in PBEsol, 11 runs (144 atoms): 4,313 to 7,881 s each on 32 vCPUs (AMD EPYC, Intel Xeon).", "rev-vdW-DF2 relaxation in VASP, after a rough warm-up in PBEsol (144 atoms): 1,786 s on 32 vCPUs (AMD EPYC).", "rev-vdW-DF2 force constants and dipole derivatives by finite differences in VASP, after a rough warm-up in PBEsol, 6 runs (144 atoms): 2,334 to 6,282 s each on 32 vCPUs (AMD EPYC, Intel Xeon).", "PBEsol relaxation in VASP, after a rough warm-up in PBEsol (144 atoms): 771 s on 32 vCPUs (AMD EPYC).", "PBEsol force constants and dipole derivatives by finite differences in VASP, after a rough warm-up in PBEsol, 6 runs (144 atoms): 2,276 to 4,970 s each on 32 vCPUs (AMD EPYC, Intel Xeon).", "PBEsol Born charges by perturbation theory in VASP, after a rough warm-up in PBEsol (144 atoms): 8,891 s on 32 vCPUs (AMD EPYC)."]}